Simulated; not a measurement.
{"formula": "Ba3Dy4O9", "space_group": "R32", "property": "Bader charges", "method": {"name": "r²SCAN, with Bader's analysis of the density", "program": "our DFT code", "known_error": "In our tests on ten compounds of lanthanides with 4f in the core, our DFT code's charge on the lanthanide was 0.03 to 0.08 e higher than VASP's, and no other element's differed by more."}, "notes": ["A Bader charge is not an oxidation state: in a salt it's usually smaller, and in an alloy it also counts how the atoms share the space.", "Our own script averages the atoms' charges, and gives any maximum of the density on a bond between two like atoms of a non-metal or metalloid to those atoms.", "The remaining notes are on the crystal's structure and ground state.", "A measured crystal that otherwise matches it is reported with a distortion to a lower symmetry, which the calculated one lacks.", "Dy is calculated as trivalent, with its 4f electrons held in the core, so their moment and levels are left out. Its PAW file is pslibrary's, regenerated with an added f projector that was set by agreement with VASP.", "The gap in r²SCAN is usually too narrow, but the 4f levels that are left out, above all Pr's and Tb's, can really lie inside a wide gap, and make the real one narrower still."], "structure": {"cell": {"a": 6.094, "c": 25.412}, "sites": [["Ba", "3a", 0, 0, 0], ["Ba", "6c", 0, 0, 0.4171], ["Dy", "6c", 0, 0, 0.1565], ["Dy", "6c", 0, 0, 0.2819], ["O", "9d", 0.5647, 0, 0], ["O", "18f", 0.0138, 0.4445, 0.4439]], "relaxed_in": "r²SCAN", "starting_structure": "a measured one from the Crystallography Open Database"}, "values": {"mean_charges_e": {"Ba": 1.53, "Dy": 2.11, "O": -1.45}, "mean_basin_volumes_Å3": {"Ba": 25.5, "Dy": 13.8, "O": 15.6}}, "ground_state": {"method": "r²SCAN", "program": "our DFT code", "energy_above_hull_meV_per_atom": 21, "magnetic_order_without_4f_moments": "none"}, "notes_on_the_results": {"notes": ["The remaining notes are on the crystal's structure and ground state.", "The crystal's relaxation began in space group R3 with 16 atoms in the primitive cell, and ended within 0.03 Å of the higher symmetry of space group R32."]}, "run_times": {"this_property": ["Our DFT code, r²SCAN single point with Bader charges (16 atoms, 196 k-points): 15 s on 16 vCPUs (AMD EPYC)."]}}